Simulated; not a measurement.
{"formula": "Cu2MgSnTe4", "space_group": "I-4", "property": "point defect", "of": {"defect": "N on Te's site"}, "method": {"name": "HSE06 supercell at one k-point, with the atoms held where r²SCAN+rVV10 left them after a search in PBEsol, and corrected for its size", "program": "VASP 6.6.1, with our DFT code for the band gap and the permittivities, and pydefect 0.10.1 for the correction"}, "notes": ["Charges from +1 to −1 were calculated, in a supercell of 48 atoms whose images lie 11.6 Å apart. There, at one mean-value k-point, away from Γ, VASP relaxed eight defect structures with PBEsol, and then, with r²SCAN+rVV10, the best at each charge that the defect held. A relaxation stops, often at its first step in the second functional, once it is predicted to gain under 4 meV more in the first or 8 meV in the second, and that gain is counted. One that runs out of steps may have up to 50 meV left. The size correction (after Kumagai and Oba) uses a static permittivity of 11.8 to 12.0 by axis, from our DFT code's perturbation theory with r²SCAN. That functional gives this crystal a direct gap of only 0.30 eV, so the permittivity is a rough one, from a coarse k-mesh that avoids the points of high symmetry.", "Only the nearest neighbours are listed, so longer bonds may be left out.", "A shallow level's depth isn't the hybrid's own, since the model takes its mass and permittivity from the study in r²SCAN.", "The remaining notes are on the crystal's structure and ground state.", "The ground state's two gaps alone don't show whether spin–orbit coupling has inverted the bands.", "r²SCAN+rVV10 puts Cu's and Ag's filled d levels too high, so such a compound's gap is typically 0.6 to 1.1 eV too narrow, and can close.", "With spin–orbit coupling a gap in r²SCAN+rVV10 is usually too narrow, unless the bands are inverted, so it needn't be nearer the real one than the gap without."], "values": {"host_band_gap_eV": 0.71, "stable_charges": [0, -1], "transition_levels": [{"charges": "0/-1", "above_valence_band_eV": 0.05, "below_conduction_band_eV": 0.66, "kind": "shallow acceptor"}]}, "structure": {"cell": {"a": 6.178, "c": 12.358}, "sites": [["Cu", "2a", 0, 0, 0], ["Cu", "2c", 0, 0.5, 0.25], ["Mg", "2b", 0, 0, 0.5], ["Sn", "2d", 0, 0.5, 0.75], ["Te", "8g", 0.2196, 0.2509, 0.1233]], "relaxed_in": "r²SCAN+rVV10", "starting_structure": "a calculated one from the Open Quantum Materials Database"}, "ground_state": {"method": "r²SCAN+rVV10", "program": "our DFT code", "energy_above_hull_meV_per_atom": 30, "magnetic_order": "none"}, "notes_on_the_results": {"notes": ["VASP then ran HSE06 on two of the defect's structures and on the perfect cell, with the atoms held. Those are the states that were stable in r²SCAN or might become so, and the hybrid hasn't tested any other charge. The valence-band top is the perfect cell's highest level, moved by r²SCAN's step from its k-point to the true top, and the gap of 0.7 eV is HSE06's by our DFT code. These values leave out spin–orbit coupling, which narrows the ground state's gap by 0.15 eV.", "As the Fermi level rises through the gap, the defect's charge goes from 0 to −1. (0/−1) is shallow: no deeper state of its hole was found, and a hydrogen-like model with a calculated band mass of 0.49 free-electron masses binds it by roughly 0.047 eV. No positive state was found to be stable in the gap.", "Counting from the valence-band top, the study from r²SCAN+rVV10's energies, in the same gap, has (0/−1) shallow, about 0.047 eV from the valence-band top by a hydrogen-like model.", "At a charge of −1, it has 2 Cu at 1.95 Å, 1 Mg at 2.03 Å and 1 Sn at 2.08 Å, where Te had 2 Cu at 2.57 Å, 1 Mg at 2.77 Å and 1 Sn at 2.80 Å, and lies 0.3 Å off the site, and 2 Cu atoms have moved 0.8 Å towards the defect's site."], "on_the_method": {"known_error": "Only two deep acceptors' levels were checked, which were 0.06 and 0.13 eV deeper than measured."}}, "run_times": {"this_property": ["Our DFT code, r²SCAN single point, 2 runs (8 atoms): 8 s (36 k-points) and 13 s (144 k-points) on 4 vCPUs (AMD EPYC).", "Our DFT code, r²SCAN single point with band energies, 3 runs (8 atoms, 5×5×5 k-mesh): from 11 s (bands at 3 k-points) to 29 s (bands at 80 k-points) on 4 vCPUs (AMD EPYC), summing to 53 s.", "Our DFT code, HSE06 single point with band energies, 2 runs (8 atoms, 75 k-points): 70 s (bands at 3 k-points) and 91 s (bands at 2 k-points) on 16 vCPUs.", "Our DFT code, HSE06 single point (8 atoms, 75 k-points): 54 s on 16 vCPUs (Intel Xeon).", "Our DFT code, r²SCAN single point with band energies (8 atoms, 75 k-points, bands at 4 k-points): 14 s on 4 vCPUs (Intel Xeon).", "Our DFT code, r²SCAN DFPT permittivity and Born charges with their ground state (8 atoms, 32 k-points): 14 min on 4 vCPUs (Intel Xeon).", "Our DFT code, r²SCAN DFPT Γ-point phonons with their ground state (8 atoms, 32 k-points): 14 min on 16 vCPUs (Intel Xeon).", "pydefect, finite-size charge corrections, 8 runs: 2 to 3 s each on 4 vCPUs, summing to 18 s.", "Its runs, timed or not, include those on the perfect crystal, and the semilocal search for the defect's structures."]}}